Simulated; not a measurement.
{"formula": "CdZnTe2", "space_group": "Cm", "property": "Seebeck coefficient against doping and temperature", "of": {"carriers": "holes"}, "method": {"name": "Boltzmann equation at a constant relaxation time, on r²SCAN's bands with spin–orbit coupling and without rVV10", "program": "The DFT code and BoltzTraP2 26.3.1"}, "notes": ["BoltzTraP2 interpolated the bands from 284 k-points that symmetry leaves distinct, and misses further points near the edges by about 1 meV.", "Each mass is that of one parabolic band with as many holes and the same conductivity or Seebeck coefficient.", "The values without an axis are for grains of all orientations side by side. In so low a symmetry the axes are the conductivity's principal ones, which are found anew at each doping and temperature.", "While one sign of carrier conducts, the coefficient depends on how the relaxation time changes with energy, and not on its length. The second set of values has scattering in proportion to the density of states, which in doped crystals missed measurements by more, nearly always falling short, and sometimes had the wrong sign.", "The highest power factor is sought among the dopings of 10¹⁷ to 10²¹ per cm³ that give the coefficient the carriers' own sign, and leave the Fermi level within 0.5 eV of the gap.", "Doping only moves the Fermi level in the static crystal's bands, which is crude at 10²¹ per cm³. Phonon drag and polarons are left out, and whether the crystal can be so doped or so heated isn't calculated.", "The remaining notes are on the crystal's structure and ground state.", "The gap in r²SCAN+rVV10 is typically 20 to 30% too narrow, by our tests.", "With spin–orbit coupling a gap in r²SCAN+rVV10 is usually too narrow, so it needn't be nearer the real one than the gap without."], "caution": "Some of these results are doubtful; see the notes after them.", "structure": {"cell": {"a": 14.74, "b": 4.433, "c": 7.747, "beta": 99.74}, "sites": [["Cd", "2a", 0, 0, 0], ["Cd", "2a", 0.2449, 0, 0.7371], ["Zn", "2a", 0.4938, 0, 0.4858], ["Zn", "2a", 0.7488, 0, 0.2468], ["Te", "2a", 0.1938, 0, 0.0712], ["Te", "2a", 0.4383, 0, 0.7911], ["Te", "2a", 0.6753, 0, 0.5347], ["Te", "2a", 0.9306, 0, 0.3174]], "relaxed_in": "r²SCAN+rVV10", "starting_structure": "a calculated one from the Alexandria database"}, "values": {"net_doping_per_cm3": [1e+18, 1e+19, 1e+20, 1e+21], "seebeck_coefficient_microvolt_per_K": {"300 K": [439, 254, 106, 31], "600 K": [554, 359, 179, 59], "900 K": [616, 420, 231, 85]}, "seebeck_coefficient_with_scattering_by_density_of_states_microvolt_per_K": {"300 K": [325, 157, 63, 8], "600 K": [464, 273, 117, 19], "900 K": [522, 339, 161, 32]}, "seebeck_coefficient_by_axis_microvolt_per_K": {"best conducting": {"300 K": [414, 233, 101, 31], "600 K": [542, 347, 174, 62], "900 K": [611, 415, 229, 92]}, "second": {"300 K": [455, 265, 106, 30], "600 K": [558, 362, 178, 56], "900 K": [615, 418, 228, 85]}, "third": {"300 K": [465, 277, 112, 31], "600 K": [567, 371, 185, 59], "900 K": [624, 427, 236, 78]}}, "conductivity_over_relaxation_time_1e18_per_ohm_m_s": {"300 K": [0.056, 0.54, 5.0, 39], "600 K": [0.05, 0.49, 4.7, 38], "900 K": [0.046, 0.46, 4.5, 37]}, "conductivity_over_relaxation_time_by_axis_1e18_per_ohm_m_s": {"best conducting": {"300 K": [0.075, 0.68, 5.4, 42], "600 K": [0.058, 0.57, 5.2, 41], "900 K": [0.051, 0.51, 4.9, 40]}, "second": {"300 K": [0.051, 0.51, 5.0, 39], "600 K": [0.049, 0.49, 4.7, 37], "900 K": [0.046, 0.45, 4.4, 35]}, "third": {"300 K": [0.041, 0.42, 4.5, 37], "600 K": [0.043, 0.43, 4.3, 36], "900 K": [0.042, 0.42, 4.1, 34]}}, "undoped_seebeck_coefficient_microvolt_per_K": {"600 K": -675, "900 K": -435}, "undoped_seebeck_coefficient_with_scattering_by_density_of_states_microvolt_per_K": {"600 K": -998, "900 K": -667}, "undoped_seebeck_coefficient_by_axis_microvolt_per_K": {"best conducting": {"600 K": -627, "900 K": -413}, "second": {"600 K": -697, "900 K": -450}, "third": {"600 K": -704, "900 K": -444}}, "undoped_conductivity_over_relaxation_time_1e18_per_ohm_m_s": {"600 K": 2.7e-05, "900 K": 0.0025}, "undoped_conductivity_over_relaxation_time_by_axis_1e18_per_ohm_m_s": {"best conducting": {"600 K": 2.8e-05, "900 K": 0.0025}, "second": {"600 K": 2.7e-05, "900 K": 0.0025}, "third": {"600 K": 2.7e-05, "900 K": 0.0024}}, "undoped_carriers_of_each_sign_per_cm3": {"600 K": 97000000000000.0, "900 K": 9600000000000000.0}, "fermi_level_below_the_valence_band_top_eV": {"300 K": [-0.06, 0.01, 0.11, 0.39], "600 K": [-0.19, -0.06, 0.08, 0.38], "900 K": [-0.34, -0.16, 0.04, 0.36]}, "conductivity_mass_in_electron_masses": {"300 K": [0.51, 0.53, 0.57, 0.72], "600 K": [0.57, 0.57, 0.59, 0.74], "900 K": [0.61, 0.61, 0.63, 0.77]}, "seebeck_mass_in_electron_masses": {"300 K": [0.65, 0.7, 0.83, 1.0], "600 K": [0.8, 0.81, 0.86, 1.0], "900 K": [0.87, 0.87, 0.9, 1.0]}, "highest_power_factor_over_relaxation_time_1e10_W_per_m_K2_s": {"300 K": 5.6, "600 K": 16, "900 K": 30}, "doping_at_that_power_factor_per_cm3": {"300 K": 8e+19, "600 K": 2e+20, "900 K": 4e+20}, "seebeck_coefficient_at_that_power_factor_microvolt_per_K": {"300 K": 118, "600 K": 122, "900 K": 132}, "gap_of_these_bands_eV": 1.19}, "ground_state": {"method": "r²SCAN+rVV10", "program": "dft", "energy_above_hull_meV_per_atom": 8, "magnetic_order": "none"}, "notes_on_the_results": {"notes": ["The bands have a gap of 1.19 eV, against a gap of 1.44 eV without spin–orbit coupling.", "Within 0.3 eV of their top, the valence bands have maxima at Γ (one valley) and at Γ (one valley, 0.05 eV lower).", "The undoped values hang on the gap, and the coefficient above all on the assumption that electrons and holes have the same relaxation time. At 600 and 900 K they hold only for a perfect crystal, since a real one's defects can outnumber so few carriers. At 600 K the coefficient can be tens of μV/K off, since the sums count no state over 18 kT from the Fermi level. At 300 K the gap is too wide for the sums to give them."], "on_the_method": {"known_error": "In our only tests with gaps over 1 eV in r²SCAN, on three oxides and TiCoSb, whose gaps reach 2.2 eV, it fell short of all 14 measured coefficients, typically by a third."}}, "run_times": {"this_property": ["r²SCAN single point, 2 runs (8 atoms): 8 s (36 k-points) and 20 s (160 k-points) on 4 vCPUs (AMD EPYC).", "r²SCAN single point with band energies, 2 runs (8 atoms, 36 k-points): 9 s (bands at 11 k-points) and 29 s (bands at 100 k-points) on 4 vCPUs (AMD EPYC).", "r²SCAN+SOC single point with band energies, 4 runs (8 atoms, 36 k-points): from 23 s (bands at 42 k-points) to 45 s (bands at 104 k-points) on 16 vCPUs (AMD EPYC), summing to 2.4 min.", "BoltzTraP2, band interpolation and Boltzmann transport (8 atoms, 16 bands, 284 irreducible k-points): 21 s on 4 vCPUs (AMD EPYC).", "BoltzTraP2, band interpolation and search for valleys (8 atoms, 16 bands, 284 irreducible k-points): 11 s on 4 vCPUs (AMD EPYC).", "Together these used 44 vCPU-minutes."]}}